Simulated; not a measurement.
{"formula": "Sb5O6(PO4)", "space_group": "P2_12_12_1", "property": "electronic permittivity and Born charges", "method": {"name": "HSE06 perturbation theory, with the ions held, on the structure from r²SCAN", "program": "dft", "known_error": "In our tests of HSE06 on 19 crystals without moments, the electronic permittivity was typically 2% from the measured one, and at worst 35% too low."}, "notes": ["The indices and the reflectance, at normal incidence, hold well below the gap and above the vibrations, and the polarisability is by Clausius and Mossotti's relation. A single permittivity is a mean over directions, and the single index and the reflectance follow from the mean electronic permittivity. The principal indices are listed lowest first, and the birefringence is their spread.", "Tensors have x along a and y in the plane of a and b, and a Born tensor is that of the atom at its site's listed position, with a row for each direction of the field. An element's sites are numbered in the structure's order.", "The structure's stability wasn't tested in HSE06.", "The values leave out spin–orbit coupling.", "The remaining notes are on the crystal's structure and ground state.", "The gap in r²SCAN is typically 20 to 30% too narrow, by our tests."], "caution": "Some of these results are doubtful; see the notes after them.", "values": {"electronic_permittivity": 4.25, "refractive_index": 2.06, "principal_refractive_indices": [2.007, 2.063, 2.11], "birefringence": 0.103, "reflectance_below_the_gap": 0.12, "electronic_polarisability_Å3_per_formula_unit": 30.5, "electronic_permittivity_tensor": [[4.45, 0, 0], [0, 4.26, 0], [0, 0, 4.03]], "born_charges_e": [{"site": "Sb1", "mean": 3.41, "tensor": [[2.86, 0.08, -0.4], [0.07, 3.86, 0.29], [0.08, 0.59, 3.51]]}, {"site": "Sb2", "mean": 3.74, "tensor": [[3.99, -0.36, -0.04], [-0.34, 3.73, 0.45], [0.23, 0.25, 3.5]]}, {"site": "Sb3", "mean": 4.01, "tensor": [[4.9, -0.03, 0.27], [0.01, 3.43, -0.33], [-0.06, -0.62, 3.68]]}, {"site": "Sb4", "mean": 4.09, "tensor": [[4.89, 0.89, 0.69], [0.82, 4.18, 0.44], [0.39, 0.13, 3.21]]}, {"site": "Sb5", "mean": 3.82, "tensor": [[4.92, 0.17, 0.68], [0.3, 3.45, -0.18], [0.41, -0.12, 3.08]]}, {"site": "P", "mean": 4.3, "tensor": [[4.35, -0.07, 0.11], [-0.08, 4.1, -0.24], [-0.07, 0.42, 4.44]]}, {"site": "O1", "mean": -2.63, "tensor": [[-3.37, 0.41, -0.17], [-0.67, -3.55, 0.52], [-0.16, 0.82, -0.97]]}, {"site": "O2", "mean": -2.32, "tensor": [[-2.49, 0.19, 0.77], [0.6, -1.61, -0.14], [0.9, 0.17, -2.86]]}, {"site": "O3", "mean": -2.28, "tensor": [[-1.66, 0, 0.34], [-0.07, -1.85, -0.23], [0.34, -0.38, -3.34]]}, {"site": "O4", "mean": -2.29, "tensor": [[-3.78, 0.9, -0.66], [0.66, -1.65, 0.3], [-0.47, 0.41, -1.44]]}, {"site": "O5", "mean": -2.06, "tensor": [[-1.12, -0.08, 0.07], [-0.01, -3.25, 0.45], [0.08, 0.65, -1.8]]}, {"site": "O6", "mean": -2.2, "tensor": [[-1.66, 0.31, -0.24], [0.54, -1.42, 1.13], [-0.79, 0.96, -3.53]]}, {"site": "O7", "mean": -2.43, "tensor": [[-2.56, -0.91, -0.16], [-0.85, -2.15, 0.89], [-0.12, 0.19, -2.58]]}, {"site": "O8", "mean": -2.49, "tensor": [[-3.44, 0.79, 0.13], [0.81, -1.81, -0.43], [-0.13, 0.1, -2.23]]}, {"site": "O9", "mean": -2.37, "tensor": [[-3.74, 0.97, -0.33], [0.81, -1.72, -0.05], [-0.32, 0.02, -1.64]]}, {"site": "O10", "mean": -2.29, "tensor": [[-2.1, -0.47, 0.18], [-0.37, -3.74, -0.52], [0.01, -0.39, -1.04]]}]}, "structure": {"cell": {"a": 6.838, "b": 7.187, "c": 20.028}, "sites": [["Sb", "4a", 0.0903, 0.2305, 0.1456], ["Sb", "4a", 0.0915, 0.4957, 0.8047], ["Sb", "4a", 0.1092, 0.5339, 0.5004], ["Sb", "4a", 0.1244, 0.7232, 0.1886], ["Sb", "4a", 0.1493, 0.979, 0.8393], ["P", "4a", 0.0967, 0.0952, 0.5271], ["O", "4a", 0.0323, 0.9803, 0.3434], ["O", "4a", 0.0674, 0.6308, 0.2803], ["O", "4a", 0.0668, 0.1767, 0.5973], ["O", "4a", 0.0764, 0.4707, 0.9944], ["O", "4a", 0.1127, 0.2611, 0.4757], ["O", "4a", 0.1215, 0.6288, 0.4099], ["O", "4a", 0.1546, 0.09, 0.7463], ["O", "4a", 0.1502, 0.454, 0.7025], ["O", "4a", 0.2166, 0.0222, 0.0222], ["O", "4a", 0.2256, 0.737, 0.7999]], "relaxed_in": "r²SCAN", "starting_structure": "a measured one from the Crystallography Open Database"}, "ground_state": {"method": "r²SCAN", "program": "dft", "energy_above_hull_meV_per_atom": 6, "magnetic_order": "none"}, "notes_on_the_results": {"notes": ["Those differ slightly, which adds to the error of any difference between the runs, and can by itself fail a check.", "The field's k-mesh was a little too coarse. So HSE06's response is corrected by two thirds of the change that r²SCAN shows from that mesh to a converged one, since HSE06's electronic permittivity changed by about that share in our tests. Uncorrected, the mean electronic permittivity is 4.20."]}, "run_times": {"this_property": ["HSE06 single point (64 atoms, 4 k-points): 1.9 min on 16 vCPUs (Intel Xeon).", "HSE06 DFPT permittivity and Born charges with their ground state (64 atoms, 4 k-points): 79 min on 32 vCPUs (Intel Xeon).", "r²SCAN DFPT permittivity and Born charges with their ground state (64 atoms, 4 k-points): 7.3 min on 16 vCPUs (Intel Xeon).", "r²SCAN DFPT permittivity and Born charges with their ground state (64 atoms, 12 k-points, further k-points of its own for the field's response): 2.2 min on 16 vCPUs (Intel Xeon).", "Together these used 45 vCPU-hours."]}}